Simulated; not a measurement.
{"formula": "TiTaMoGa", "space_group": "P4mm", "property": "surface energy and work function", "of": {"face": "(1 0 0)", "termination": "half a plane of MoGa, with TiTa at 1.64 Å beneath it as cut"}, "method": {"name": "r²SCAN on a slab", "program": "dft", "known_error": "In our r²SCAN tests, work functions were 0.2 eV too low on average and up to 0.7 (37 faces of 16 crystals), and five elements' mean surface energies within 21% of measurement; compounds' are untested."}, "notes": ["The surface stress is rough: in our test on one face of a metal, it went from 0.8 to 1.9 N/m with the mesh and the thickness.", "The cut leaves half of one plane on each side, and a face that ends in a whole plane can have very different values.", "The cut breaks 10.2 Ga–Ga (3.28 Å), 10.2 Mo–Mo (3.28 Å), 10.2 Ta–Ga (2.80 Å), 10.2 Ta–Mo (2.74 Å), 10.2 Ti–Ga (2.76 Å), 10.2 Ti–Mo (2.74 Å), 5.1 Ta–Ta (3.28 Å) and 5.1 Ti–Ti (3.28 Å) bonds per nm², for the two new faces together.", "The slab is bare and stoichiometric. A learned potential (PET-OMat) chose its cut and starting positions, from which r²SCAN relaxed it. A reconstruction may have been missed, and no other thickness was tried.", "The values leave out spin–orbit coupling."], "structure": {"cell": {"a": 3.279, "c": 5.996}, "sites": [["Ti", "1a", 0, 0, 0], ["Ta", "1a", 0, 0, 0.4885], ["Mo", "1b", 0.5, 0.5, 0.2441], ["Ga", "1b", 0.5, 0.5, 0.7513]], "relaxed_in": "r²SCAN", "starting_structure": "a calculated one from the Alexandria database", "slab": {"atoms": 40, "thickness_A": 16.4, "surface_cell": {"a": 6.0, "b": 6.56, "gamma": 90.0}}}, "values": {"surface_energy_J_per_m2": 2.61, "work_function_eV": 3.94, "tensile_surface_stress_averaged_over_directions_N_per_m": 2.1, "outer_atoms_move_out_from_slab_middle_A": {"Mo": -0.22, "Ga": -0.18}}, "ground_state": {"method": "r²SCAN", "program": "dft", "energy_above_hull_meV_per_atom": 36, "magnetic_order": "none"}, "notes_on_the_results": {"notes": ["Another cut of this face gives 2.81 J/m², as the mean of its two sides."]}, "run_times": {"this_property": ["The learned potential PET-OMat, first guess at the structure, which DFT may not use (4 atoms): 11 s on 4 vCPUs (AMD EPYC).", "The learned potential PET-OMat, screening and relaxations of candidate slabs, 3 runs (at most 112 atoms): from 31 s (1 face) to 1.7 min (14 faces) on 16 vCPUs (AMD EPYC), summing to 2.8 min.", "r²SCAN relaxation in a fixed cell, 5 runs (cell with vacuum): from 11 s (12 atoms, 121 k-points, 4 steps) to 3.5 min (40 atoms, 36 k-points, 6 steps) on 16 vCPUs (Intel Xeon), summing to 9.6 min.", "r²SCAN single point, 4 runs: from 32 s (4 atoms, 3,179 k-points) to 72 s (12 atoms, 289 k-points, cell with vacuum) on 4 vCPUs (Intel Xeon), summing to 3.8 min.", "r²SCAN single point, 6 runs: from 23 s (8 atoms, 1,800 k-points) to 2.3 min (40 atoms, 90 k-points, cell with vacuum) on 16 vCPUs (Intel Xeon), summing to 7.5 min.", "Together these used 5.6 vCPU-hours.", "These runs were for 5 cuts of its faces together."]}}